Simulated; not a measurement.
{"formula": "Yb2SI2", "space_group": "R-3m", "property": "spin–orbit splittings at the band edges", "method": {"name": "r²SCAN with spin–orbit coupling", "program": "dft", "known_error": "In our tests on 11 semiconductors with no atom heavier than tellurium, r²SCAN's split-off energies were typically 5% under the measured ones (in Carrier and Wei, arXiv:cond-mat/0403409), while its gaps are usually too narrow, and its spin splittings have had only one test against measurement (Sakano et al., arXiv:1205.3005)."}, "notes": ["The bands, and so the gap, were made self-consistent with spin–orbit coupling, with no atom moved.", "The remaining notes are on the crystal's structure and ground state.", "r²SCAN binds trivalent Yb too weakly, by about 0.6 eV for each Yb atom beyond its usual error, and divalent YbCl₂ by 0.4, in our tests against measurement.", "r²SCAN puts ytterbium's filled 4f states too high, so the real gap may be much wider than r²SCAN's.", "With spin–orbit coupling a gap in r²SCAN+rVV10 is usually too narrow, so it needn't be nearer the real one than the gap without."], "values": {"r²SCAN_gap_without_the_coupling_eV": 0.14, "r²SCAN_gap_with_the_coupling_eV": 0.0}, "structure": {"cell": {"a": 4.136, "c": 30.989}, "sites": [["Yb", "6c", 0, 0, 0.3823], ["S", "3a", 0, 0, 0], ["I", "6c", 0, 0, 0.2224]], "relaxed_in": "r²SCAN+rVV10", "starting_structure": "a calculated one from the Alexandria database"}, "ground_state": {"method": "r²SCAN+rVV10", "program": "dft", "energy_above_hull_meV_per_atom": 44, "magnetic_order": "none"}, "notes_on_the_results": {"notes": ["With the coupling any gap is under 0.05 eV in this functional, so there are no band edges to tell of.", "The remaining notes are on the crystal's structure and ground state.", "Spin–orbit coupling takes the ground state's density of states at the Fermi level from 0.00 to 4.45 per eV per atom."]}, "run_times": {"this_property": ["r²SCAN single point, 2 runs (5 atoms): 6 s (100 k-points) and 10 s (338 k-points) on 4 vCPUs (Intel Xeon).", "r²SCAN single point with band energies, 2 runs (5 atoms, 169 k-points): 8 s (bands at 8 k-points) and 15 s (bands at 89 k-points) on 4 vCPUs (Intel Xeon).", "r²SCAN+SOC single point with band energies (5 atoms, 100 k-points, with a search for the band edges over many further k-points): 15 s on 16 vCPUs (Intel Xeon).", "Together these used 6.6 vCPU-minutes."]}}